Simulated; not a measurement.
{"material": "amorphous Al₀.₅Si₀.₅O₁.₂₇N₀.₃₂ on GaN", "family": "amorphous insulators on GaN and silicon carbide", "design": {"channel": "GaN", "host": "Al", "guest": "Si", "share": 0.5, "nitrogen": 0.2}, "what": "one periodic stack of amorphous Al₀.₅Si₀.₅O₁.₂₇N₀.₃₂ and GaN(0001), with two interfaces", "formula": "Al25Ga120H18N137O71Si25", "method": "Quenched from the melt with the learned potential PET-MAD, and partly relaxed in r²SCAN with the channel's inner planes held. The barriers use this stack's line-up, HSE06 edges for the channel, and dielectric-dependent PBE0 edges for the vibrating glass. The channel is two mirrored halves, whose backs are capped with hydrogen and face each other across a gap.", "check_against_measurements": {"summary": "Barriers for holes were compared with 18 photoemission values from three groups, mostly of simple oxides on GaN. A change of insulator within one group's values was 0.63 eV off, against 1.03 eV for predicting no change, but among the metal oxides alone it was hardly better than predicting no change. Barriers for electrons failed the same check (1.6 eV off, no better than no change), and oxynitrides, the interface's own dipole and the other properties are unchecked.", "properties": {"barrier for holes": {"bar": "missed, with an error in a change of 0.63 eV, where 0.5 was allowed and predicting no change gives 1.03", "least_change_taken_as_resolved": "0.65 eV"}}, "failed": {"barrier for electrons": "an error in a change of 1.63 eV, against a bar of 0.50 and 1.60 for predicting no change"}}, "known_limit": "Against 12 measured cases on GaN and SiC, ten of this method's conduction edges were within about 0.8 eV, as often high as low. MgO's was about 3 eV too low, and that of an oxide of Al and Ti 1.5 eV too high. So a change in the barrier for electrons between insulators was no better than predicting none.", "caveats": ["By our own rule, a cell is partly crystallised if its cations' strongest Bragg peak is over half a perfect crystal's. Glassy ones have 0.15 to 0.4 of it, and some lie between.", "The hybrid's gaps of these glasses can miss those of real films by about 2 eV either way. Silica's is 9.9 eV against a measured 8.9 (Afanas'ev and Stesmans, 2000), and MgO's barriers on GaN are 2.3 eV for holes and 0.1 for electrons, against a measured 1.2 and 2.8 (Supardan and colleagues, 2019)."], "against_photoemission": "This very pair wasn't compared. In the check's Al₂O₃ on GaN, the insulator's conduction edge over the channel's valence edge is 0.13 eV above the median of 3 series of measurements (whose values span 0.8 eV), and the barrier for holes is within 0.1 eV of the median of 2 series of measurements (whose values span 0.8 eV). In the check's Al₀.₆₄Ti₀.₃₆O₁.₆₈ on GaN, the insulator's conduction edge over the channel's valence edge is 1.55 eV above one group's measured value, and the barrier for holes is 0.66 eV above one group's measured value. In the check's SiO₂ on GaN, the barrier for holes is within 0.1 eV of the median of 2 series of measurements (whose values span 1.2 eV). Nitrogen moves the valence edge, and this design may miss by another amount.", "quench_ps": 13.8, "partly_crystallised": false, "strongest_bragg_peak_of_the_cations": 0.22, "barriers_ev": {"electrons": 2.447, "holes": 1.286}, "r2scan_gap_at_one_k_point_ev": 0.943, "largest_force_left_ev_angstrom": 0.095, "structure_from_learned_potential": {"lattice_angstrom": [[9.567, 5.524, 0.0], [-9.567, 5.524, 0.0], [0.0, 0.0, 47.386]], "sites_fractional": [["Ga", 0.0275, 0.5178, 0.5964], ["Ga", 0.171, 0.8424, 0.5878], ["Ga", 0.0029, 0.0044, 0.591], ["Ga", 0.1812, 0.3447, 0.5922], ["Ga", 0.3469, 0.6823, 0.5881], ["Ga", 0.3311, 0.1725, 0.5935], ["Ga", 0.5073, 0.514, 0.5923], ["Ga", 0.6705, 0.8494, 0.5922], ["Ga", 0.4975, 0.0084, 0.5891], ["Ga", 0.6731, 0.3435, 0.5915], ["Ga", 0.8352, 0.6731, 0.5917], ["Ga", 0.8413, 0.1774, 0.5926], ["N", 0.1764, 0.6776, 0.5772], ["N", 0.3343, 0.0121, 0.5765], ["N", 0.1667, 0.1715, 0.5785], ["N", 0.3424, 0.5118, 0.5772], ["N", 0.5104, 0.8494, 0.576], ["N", 0.5012, 0.3405, 0.5797], ["N", 0.6721, 0.6797, 0.5782], ["N", 0.8398, 0.0109, 0.5784], ["N", 0.6725, 0.1757, 0.5795], ["N", 0.8491, 0.5095, 0.5805], ["N", 0.9997, 0.8379, 0.5774], ["N", 0.0109, 0.3452, 0.5809], ["Ga", 0.1667, 0.6666, 0.5366], ["Ga", 0.3336, 0.0021, 0.5362], ["Ga", 0.1668, 0.167, 0.5374], ["Ga", 0.3347, 0.5008, 0.5367], ["Ga", 0.5019, 0.8351, 0.5359], ["Ga", 0.4992, 0.3337, 0.538], ["Ga", 0.667, 0.6683, 0.5373], ["Ga", 0.8339, 0.001, 0.5373], ["Ga", 0.668, 0.168, 0.5374], ["Ga", 0.8369, 0.5018, 0.5383], ["Ga", 0.9989, 0.8337, 0.5366], ["Ga", 0.0021, 0.3357, 0.5384], ["N", 0.0, 0.5, 0.5238], ["N", 0.1667, 0.8333, 0.5238], ["N", 0.0, 0.0, 0.5238], ["N", 0.1667, 0.3333, 0.5238], ["N", 0.3333, 0.6667, 0.5238], ["N", 0.3333, 0.1667, 0.5238], ["N", 0.5, 0.5, 0.5238], ["N", 0.6667, 0.8333, 0.5238], ["N", 0.5, 0.0, 0.5238], ["N", 0.6667, 0.3333, 0.5238], ["N", 0.8333, 0.6667, 0.5238], ["N", 0.8333, 0.1667, 0.5238], ["Ga", 0.0, 0.5, 0.4825], ["Ga", 0.1667, 0.8333, 0.4825], ["Ga", 0.0, 0.0, 0.4825], ["Ga", 0.1667, 0.3333, 0.4825], ["Ga", 0.3333, 0.6667, 0.4825], ["Ga", 0.3333, 0.1667, 0.4825], ["Ga", 0.5, 0.5, 0.4825], ["Ga", 0.6667, 0.8333, 0.4825], ["Ga", 0.5, 0.0, 0.4825], ["Ga", 0.6667, 0.3333, 0.4825], ["Ga", 0.8333, 0.6667, 0.4825], ["Ga", 0.8333, 0.1667, 0.4825], ["N", 0.1667, 0.6667, 0.469], ["N", 0.3333, 1.0, 0.469], ["N", 0.1667, 0.1667, 0.469], ["N", 0.3333, 0.5, 0.469], ["N", 0.5, 0.8333, 0.469], ["N", 0.5, 0.3333, 0.469], ["N", 0.6667, 0.6667, 0.469], ["N", 0.8333, 1.0, 0.469], ["N", 0.6667, 0.1667, 0.469], ["N", 0.8333, 0.5, 0.469], ["N", 0.0, 0.8333, 0.469], ["N", 1.0, 0.3333, 0.469], ["Ga", 0.1667, 0.6667, 0.4277], ["Ga", 0.3333, 1.0, 0.4277], ["Ga", 0.1667, 0.1667, 0.4277], ["Ga", 0.3333, 0.5, 0.4277], ["Ga", 0.5, 0.8333, 0.4277], ["Ga", 0.5, 0.3333, 0.4277], ["Ga", 0.6667, 0.6667, 0.4277], ["Ga", 0.8333, 1.0, 0.4277], ["Ga", 0.6667, 0.1667, 0.4277], ["Ga", 0.8333, 0.5, 0.4277], ["Ga", 0.0, 0.8333, 0.4277], ["Ga", 1.0, 0.3333, 0.4277], ["N", 0.0, 0.5, 0.4142], ["N", 0.1667, 0.8333, 0.4142], ["N", 0.0, 0.0, 0.4142], ["N", 0.1667, 0.3333, 0.4142], ["N", 0.3333, 0.6667, 0.4142], ["N", 0.3333, 0.1667, 0.4142], ["N", 0.5, 0.5, 0.4142], ["N", 0.6667, 0.8333, 0.4142], ["N", 0.5, 0.0, 0.4142], ["N", 0.6667, 0.3333, 0.4142], ["N", 0.8333, 0.6667, 0.4142], ["N", 0.8333, 0.1667, 0.4142], ["Ga", 0.0, 0.5, 0.3729], ["Ga", 0.1667, 0.8333, 0.3729], ["Ga", 0.0, 0.0, 0.3729], ["Ga", 0.1667, 0.3333, 0.3729], ["Ga", 0.3333, 0.6667, 0.3729], ["Ga", 0.3333, 0.1667, 0.3729], ["Ga", 0.5, 0.5, 0.3729], ["Ga", 0.6667, 0.8333, 0.3729], ["Ga", 0.5, 0.0, 0.3729], ["Ga", 0.6667, 0.3333, 0.3729], ["Ga", 0.8333, 0.6667, 0.3729], ["Ga", 0.8333, 0.1667, 0.3729], ["N", 0.1667, 0.6667, 0.3594], ["N", 0.3333, 1.0, 0.3594], ["N", 0.1667, 0.1667, 0.3594], ["N", 0.3333, 0.5, 0.3594], ["N", 0.5, 0.8333, 0.3594], ["N", 0.5, 0.3333, 0.3594], ["N", 0.6667, 0.6667, 0.3594], ["N", 0.8333, 1.0, 0.3594], ["N", 0.6667, 0.1667, 0.3594], ["N", 0.8333, 0.5, 0.3594], ["N", 0.0, 0.8333, 0.3594], ["N", 1.0, 0.3333, 0.3594], ["H", 0.3333, 1.0, 0.3378], ["H", 0.1667, 0.1667, 0.3378], ["H", 0.3333, 0.5, 0.3378], ["H", 0.5, 0.8333, 0.3378], ["H", 0.6667, 0.6667, 0.3378], ["H", 0.6667, 0.1667, 0.3378], ["H", 0.8333, 0.5, 0.3378], ["H", 0.0, 0.8333, 0.3378], ["H", 1.0, 0.3333, 0.3378], ["Ga", 0.9955, 0.4934, 0.0013], ["Ga", 0.1589, 0.8301, 0.9965], ["Ga", 0.9852, 0.9717, 0.0001], ["Ga", 0.1667, 0.3276, 0.0041], ["Ga", 0.3306, 0.6572, 0.0023], ["Ga", 0.3322, 0.1617, 0.9987], ["Ga", 0.4972, 0.4916, 0.002], ["Ga", 0.6551, 0.8264, 0.0001], ["Ga", 0.4858, 0.9889, 0.995], ["Ga", 0.6616, 0.3301, 0.9972], ["Ga", 0.8312, 0.6782, 0.0015], ["Ga", 0.8333, 0.158, 0.0006], ["N", 0.1629, 0.6622, 0.0115], ["N", 0.3271, 0.9945, 0.0127], ["N", 0.1573, 0.1524, 0.0113], ["N", 0.3314, 0.492, 0.0161], ["N", 0.4939, 0.8304, 0.0137], ["N", 0.4978, 0.3251, 0.014], ["N", 0.6576, 0.6624, 0.0142], ["N", 0.8261, 0.9897, 0.0136], ["N", 0.6631, 0.1606, 0.0099], ["N", 0.8293, 0.5013, 0.0113], ["N", 0.0033, 0.8247, 0.0173], ["N", 0.9966, 0.3282, 0.0148], ["Ga", 0.1661, 0.6678, 0.054], ["Ga", 0.3325, 0.9986, 0.0535], ["Ga", 0.1659, 0.1631, 0.0542], ["Ga", 0.3339, 0.4998, 0.0562], ["Ga", 0.5, 0.8346, 0.0546], ["Ga", 0.4998, 0.3315, 0.0548], ["Ga", 0.6656, 0.6667, 0.0552], ["Ga", 0.8326, 0.9985, 0.0548], ["Ga", 0.6649, 0.1651, 0.053], ["Ga", 0.8322, 0.5002, 0.054], ["Ga", 0.0016, 0.8328, 0.0564], ["Ga", 0.9992, 0.3327, 0.0557], ["N", 0.0, 0.5, 0.0683], ["N", 0.1667, 0.8333, 0.0683], ["N", 0.0, 0.0, 0.0683], ["N", 0.1667, 0.3333, 0.0683], ["N", 0.3333, 0.6667, 0.0683], ["N", 0.3333, 0.1667, 0.0683], ["N", 0.5, 0.5, 0.0683], ["N", 0.6667, 0.8333, 0.0683], ["N", 0.5, 0.0, 0.0683], ["N", 0.6667, 0.3333, 0.0683], ["N", 0.8333, 0.6667, 0.0683], ["N", 0.8333, 0.1667, 0.0683], ["Ga", 0.0, 0.5, 0.1096], ["Ga", 0.1667, 0.8333, 0.1096], ["Ga", 0.0, 0.0, 0.1096], ["Ga", 0.1667, 0.3333, 0.1096], ["Ga", 0.3333, 0.6667, 0.1096], ["Ga", 0.3333, 0.1667, 0.1096], ["Ga", 0.5, 0.5, 0.1096], ["Ga", 0.6667, 0.8333, 0.1096], ["Ga", 0.5, 0.0, 0.1096], ["Ga", 0.6667, 0.3333, 0.1096], ["Ga", 0.8333, 0.6667, 0.1096], ["Ga", 0.8333, 0.1667, 0.1096], ["N", 0.1667, 0.6667, 0.1231], ["N", 0.3333, 1.0, 0.1231], ["N", 0.1667, 0.1667, 0.1231], ["N", 0.3333, 0.5, 0.1231], ["N", 0.5, 0.8333, 0.1231], ["N", 0.5, 0.3333, 0.1231], ["N", 0.6667, 0.6667, 0.1231], ["N", 0.8333, 1.0, 0.1231], ["N", 0.6667, 0.1667, 0.1231], ["N", 0.8333, 0.5, 0.1231], ["N", 0.0, 0.8333, 0.1231], ["N", 1.0, 0.3333, 0.1231], ["Ga", 0.1667, 0.6667, 0.1644], ["Ga", 0.3333, 1.0, 0.1644], ["Ga", 0.1667, 0.1667, 0.1644], ["Ga", 0.3333, 0.5, 0.1644], ["Ga", 0.5, 0.8333, 0.1644], ["Ga", 0.5, 0.3333, 0.1644], ["Ga", 0.6667, 0.6667, 0.1644], ["Ga", 0.8333, 1.0, 0.1644], ["Ga", 0.6667, 0.1667, 0.1644], ["Ga", 0.8333, 0.5, 0.1644], ["Ga", 0.0, 0.8333, 0.1644], ["Ga", 1.0, 0.3333, 0.1644], ["N", 0.0, 0.5, 0.1779], ["N", 0.1667, 0.8333, 0.1779], ["N", 0.0, 0.0, 0.1779], ["N", 0.1667, 0.3333, 0.1779], ["N", 0.3333, 0.6667, 0.1779], ["N", 0.3333, 0.1667, 0.1779], ["N", 0.5, 0.5, 0.1779], ["N", 0.6667, 0.8333, 0.1779], ["N", 0.5, 0.0, 0.1779], ["N", 0.6667, 0.3333, 0.1779], ["N", 0.8333, 0.6667, 0.1779], ["N", 0.8333, 0.1667, 0.1779], ["Ga", 0.0, 0.5, 0.2192], ["Ga", 0.1667, 0.8333, 0.2192], ["Ga", 0.0, 0.0, 0.2192], ["Ga", 0.1667, 0.3333, 0.2192], ["Ga", 0.3333, 0.6667, 0.2192], ["Ga", 0.3333, 0.1667, 0.2192], ["Ga", 0.5, 0.5, 0.2192], ["Ga", 0.6667, 0.8333, 0.2192], ["Ga", 0.5, 0.0, 0.2192], ["Ga", 0.6667, 0.3333, 0.2192], ["Ga", 0.8333, 0.6667, 0.2192], ["Ga", 0.8333, 0.1667, 0.2192], ["N", 0.1667, 0.6667, 0.2327], ["N", 0.3333, 1.0, 0.2327], ["N", 0.1667, 0.1667, 0.2327], ["N", 0.3333, 0.5, 0.2327], ["N", 0.5, 0.8333, 0.2327], ["N", 0.5, 0.3333, 0.2327], ["N", 0.6667, 0.6667, 0.2327], ["N", 0.8333, 1.0, 0.2327], ["N", 0.6667, 0.1667, 0.2327], ["N", 0.8333, 0.5, 0.2327], ["N", 0.0, 0.8333, 0.2327], ["N", 1.0, 0.3333, 0.2327], ["H", 0.3333, 1.0, 0.2543], ["H", 0.1667, 0.1667, 0.2543], ["H", 0.3333, 0.5, 0.2543], ["H", 0.5, 0.8333, 0.2543], ["H", 0.6667, 0.6667, 0.2543], ["H", 0.6667, 0.1667, 0.2543], ["H", 0.8333, 0.5, 0.2543], ["H", 0.0, 0.8333, 0.2543], ["H", 1.0, 0.3333, 0.2543], ["Si", 0.1338, 0.636, 0.8029], ["Si", 0.2688, 0.6371, 0.6495], ["O", 0.1777, 0.3692, 0.9646], ["Al", 0.8323, 0.4405, 0.9415], ["Si", 0.6823, 0.5054, 0.6438], ["O", 0.3881, 0.6814, 0.9157], ["O", 0.373, 0.0765, 0.6733], ["O", 0.2715, 0.6875, 0.783], ["O", 0.6147, 0.0578, 0.6699], ["Si", 0.1112, 0.4144, 0.851], ["N", 0.429, 0.9415, 0.957], ["O", 0.3688, 0.708, 0.7285], ["O", 0.2174, 0.5384, 0.8717], ["N", 0.8682, 0.8163, 0.9711], ["O", 0.0657, 0.0734, 0.884], ["Al", 0.4607, 0.2597, 0.7594], ["Si", 0.3327, 0.6885, 0.8846], ["O", 0.4453, 0.9732, 0.6263], ["Si", 0.246, 0.8525, 0.8545], ["Si", 0.3102, 0.6161, 0.7562], ["Si", 0.3079, 0.1775, 0.6635], ["O", 0.8904, 0.7221, 0.7141], ["O", 0.8178, 0.8766, 0.8613], ["O", 0.2924, 0.1377, 0.7676], ["O", 0.5531, 0.0186, 0.8978], ["O", 0.4822, 0.4681, 0.9638], ["O", 0.1758, 0.1436, 0.6825], ["N", 0.4733, 0.3585, 0.8358], ["O", 0.2446, 0.7706, 0.8832], ["Si", 0.7622, 0.2777, 0.745], ["Al", 0.9957, 0.8197, 0.6434], ["O", 0.1312, 0.9706, 0.7242], ["O", 0.6166, 0.5769, 0.7236], ["Si", 0.8669, 0.6382, 0.7956], ["Si", 0.1972, 0.0484, 0.8839], ["O", 0.7618, 0.8878, 0.797], ["N", 0.3275, 0.7924, 0.6689], ["Si", 0.3791, 0.448, 0.65], ["Al", 0.6316, 0.2, 0.9011], ["O", 0.8154, 0.2396, 0.815], ["Si", 0.9617, 0.7877, 0.9436], ["O", 0.3189, 0.5378, 0.6663], ["O", 0.0627, 0.2636, 0.7869], ["O", 0.1236, 0.723, 0.7201], ["Al", 0.461, 0.3279, 0.9381], ["O", 0.9725, 0.9637, 0.6314], ["O", 0.2845, 0.1178, 0.6309], ["N", 0.7849, 0.8807, 0.7351], ["Si", 0.7512, 0.7401, 0.7136], ["N", 0.1417, 0.4843, 0.7474], ["O", 0.8552, 0.4406, 0.7288], ["Si", 0.834, 0.867, 0.7696], ["N", 0.1263, 0.8589, 0.9578], ["O", 0.5288, 0.4234, 0.7799], ["O", 0.2055, 0.3428, 0.8441], ["O", 0.6338, 0.85, 0.9579], ["Si", 0.2955, 0.266, 0.84], ["O", 0.122, 0.5532, 0.6322], ["O", 0.0805, 0.8408, 0.6753], ["Al", 0.5185, 0.8938, 0.6479], ["O", 0.7438, 0.4878, 0.8083], ["O", 0.1785, 0.7491, 0.8279], ["N", 0.0732, 0.4708, 0.8189], ["Al", 0.194, 0.151, 0.7203], ["Al", 0.7819, 0.4134, 0.6936], ["Al", 0.3204, 0.8061, 0.7092], ["O", 0.9051, 0.1594, 0.9634], ["O", 0.4749, 0.7872, 0.866], ["O", 0.9681, 0.4278, 0.9611], ["Al", 0.2998, 0.9904, 0.9447], ["O", 0.8632, 0.3572, 0.6721], ["Al", 0.5284, 0.398, 0.7016], ["N", 0.8179, 0.674, 0.6333], ["O", 0.3206, 0.1968, 0.8698], ["N", 0.0475, 0.1868, 0.7316], ["O", 0.7748, 0.6846, 0.7702], ["O", 0.9992, 0.9509, 0.7738], ["O", 0.1555, 0.9258, 0.8607], ["O", 0.4235, 0.9763, 0.7192], ["Al", 0.0299, 0.5714, 0.7444], ["O", 0.3616, 0.3879, 0.9192], ["O", 0.8948, 0.6188, 0.937], ["Si", 0.9123, 0.2379, 0.899], ["Al", 0.35, 0.4911, 0.9453], ["Si", 0.0629, 0.3113, 0.753], ["Al", 0.5174, 0.2923, 0.8679], ["Al", 0.5173, 0.0993, 0.695], ["O", 0.3957, 0.7088, 0.6258], ["N", 0.6748, 0.8776, 0.6332], ["O", 0.3951, 0.2941, 0.7268], ["O", 0.6205, 0.2543, 0.7584], ["O", 0.6844, 0.0433, 0.8497], ["N", 0.5472, 0.5477, 0.634], ["Si", 0.9011, 0.959, 0.889], ["Al", 0.1488, 0.0787, 0.7877], ["O", 0.6195, 0.6305, 0.8203], ["O", 0.8434, 0.0672, 0.9013], ["N", 0.4222, 0.3489, 0.6696], ["N", 0.8961, 0.8645, 0.9182], ["O", 0.6077, 0.2825, 0.7025], ["Si", 0.7703, 0.216, 0.8481], ["Al", 0.7952, 0.8865, 0.9457], ["O", 0.2661, 0.0252, 0.9107], ["O", 0.2663, 0.3552, 0.6262], ["O", 0.6705, 0.3694, 0.6297], ["O", 0.4102, 0.97, 0.849], ["Al", 0.7721, 0.7969, 0.8278], ["Al", 0.5786, 0.5805, 0.7609], ["Si", 0.5901, 0.4758, 0.8136], ["O", 0.8054, 0.2886, 0.9157], ["O", 0.427, 0.5809, 0.7662], ["Al", 0.4557, 0.801, 0.9455], ["O", 0.3634, 0.1685, 0.9594], ["O", 0.7048, 0.5068, 0.6782], ["O", 0.7645, 0.1593, 0.7253], ["Al", 0.2942, 0.9281, 0.6491], ["O", 0.6688, 0.3567, 0.9581], ["O", 0.858, 0.1635, 0.6316], ["Al", 0.6782, 0.7265, 0.6465], ["Si", 0.0582, 0.8248, 0.7093], ["Si", 0.5348, 0.957, 0.8658], ["O", 0.3654, 0.64, 0.965], ["Si", 0.0214, 0.3139, 0.9524], ["Al", 0.7969, 0.1854, 0.6657], ["O", 0.8987, 0.3108, 0.7663], ["O", 0.1989, 0.1345, 0.8209], ["O", 0.538, 0.2894, 0.9071], ["O", 0.8611, 0.0748, 0.6807], ["O", 0.0485, 0.3204, 0.9188], ["Al", 0.856, 0.0124, 0.646], ["Si", 0.9628, 0.3245, 0.7998], ["N", 0.6663, 0.2653, 0.8637], ["N", 0.9424, 0.2949, 0.8649], ["Al", 0.8625, 0.0671, 0.7188], ["N", 0.9999, 0.6213, 0.7808], ["O", 0.9056, 0.7573, 0.8185], ["O", 0.7156, 0.7652, 0.6819], ["O", 0.1453, 0.8342, 0.6262]]}, "structure_after_r2scan": {"lattice_angstrom": [[9.567, 5.524, 0.0], [-9.567, 5.524, 0.0], [0.0, 0.0, 47.386]], "sites_fractional": [["Ga", 0.0245, 0.5132, 0.5964], ["Ga", 0.1691, 0.8388, 0.5884], ["Ga", 0.0015, 0.0003, 0.5914], ["Ga", 0.1788, 0.3403, 0.5924], ["Ga", 0.3445, 0.6773, 0.5888], ["Ga", 0.3297, 0.1692, 0.5932], ["Ga", 0.5043, 0.5084, 0.593], ["Ga", 0.6679, 0.8439, 0.5928], ["Ga", 0.4944, 0.0034, 0.5902], ["Ga", 0.671, 0.3394, 0.5915], ["Ga", 0.8318, 0.6681, 0.5922], ["Ga", 0.8389, 0.1728, 0.5936], ["N", 0.1751, 0.6743, 0.5775], ["N", 0.3326, 0.008, 0.5768], ["N", 0.1646, 0.1677, 0.5785], ["N", 0.3405, 0.5076, 0.5775], ["N", 0.508, 0.845, 0.5766], ["N", 0.4997, 0.3374, 0.5796], ["N", 0.669, 0.6747, 0.5786], ["N", 0.8377, 0.0068, 0.5789], ["N", 0.6699, 0.1707, 0.5801], ["N", 0.8468, 0.506, 0.5805], ["N", 0.9975, 0.8337, 0.5778], ["N", 0.008, 0.3403, 0.5812], ["Ga", 0.1668, 0.6664, 0.5368], ["Ga", 0.3335, 0.0017, 0.5364], ["Ga", 0.1664, 0.1666, 0.5374], ["Ga", 0.3347, 0.5005, 0.5369], ["Ga", 0.5017, 0.8349, 0.5364], ["Ga", 0.4991, 0.3337, 0.5379], ["Ga", 0.6666, 0.6678, 0.5375], ["Ga", 0.8336, 0.0006, 0.5377], ["Ga", 0.6675, 0.1671, 0.5378], ["Ga", 0.8367, 0.5016, 0.5384], ["Ga", 0.9987, 0.8332, 0.5368], ["Ga", 0.0014, 0.3349, 0.5386], ["N", 0.0, 0.5, 0.5238], ["N", 0.1667, 0.8333, 0.5238], ["N", 0.0, 0.0, 0.5238], ["N", 0.1667, 0.3333, 0.5238], ["N", 0.3333, 0.6667, 0.5238], ["N", 0.3333, 0.1667, 0.5238], ["N", 0.5, 0.5, 0.5238], ["N", 0.6667, 0.8333, 0.5238], ["N", 0.5, 0.0, 0.5238], ["N", 0.6667, 0.3333, 0.5238], ["N", 0.8333, 0.6667, 0.5238], ["N", 0.8333, 0.1667, 0.5238], ["Ga", 0.0, 0.5, 0.4825], ["Ga", 0.1667, 0.8333, 0.4825], ["Ga", 0.0, 0.0, 0.4825], ["Ga", 0.1667, 0.3333, 0.4825], ["Ga", 0.3333, 0.6667, 0.4825], ["Ga", 0.3333, 0.1667, 0.4825], ["Ga", 0.5, 0.5, 0.4825], ["Ga", 0.6667, 0.8333, 0.4825], ["Ga", 0.5, 0.0, 0.4825], ["Ga", 0.6667, 0.3333, 0.4825], ["Ga", 0.8333, 0.6667, 0.4825], ["Ga", 0.8333, 0.1667, 0.4825], ["N", 0.1667, 0.6667, 0.469], ["N", 0.3333, 1.0, 0.469], ["N", 0.1667, 0.1667, 0.469], ["N", 0.3333, 0.5, 0.469], ["N", 0.5, 0.8333, 0.469], ["N", 0.5, 0.3333, 0.469], ["N", 0.6667, 0.6667, 0.469], ["N", 0.8333, 1.0, 0.469], ["N", 0.6667, 0.1667, 0.469], ["N", 0.8333, 0.5, 0.469], ["N", 0.0, 0.8333, 0.469], ["N", 1.0, 0.3333, 0.469], ["Ga", 0.1667, 0.6667, 0.4277], ["Ga", 0.3333, 1.0, 0.4277], ["Ga", 0.1667, 0.1667, 0.4277], ["Ga", 0.3333, 0.5, 0.4277], ["Ga", 0.5, 0.8333, 0.4277], ["Ga", 0.5, 0.3333, 0.4277], ["Ga", 0.6667, 0.6667, 0.4277], ["Ga", 0.8333, 1.0, 0.4277], ["Ga", 0.6667, 0.1667, 0.4277], ["Ga", 0.8333, 0.5, 0.4277], ["Ga", 0.0, 0.8333, 0.4277], ["Ga", 1.0, 0.3333, 0.4277], ["N", 0.0, 0.5, 0.4142], ["N", 0.1667, 0.8333, 0.4142], ["N", 0.0, 0.0, 0.4142], ["N", 0.1667, 0.3333, 0.4142], ["N", 0.3333, 0.6667, 0.4142], ["N", 0.3333, 0.1667, 0.4142], ["N", 0.5, 0.5, 0.4142], ["N", 0.6667, 0.8333, 0.4142], ["N", 0.5, 0.0, 0.4142], ["N", 0.6667, 0.3333, 0.4142], ["N", 0.8333, 0.6667, 0.4142], ["N", 0.8333, 0.1667, 0.4142], ["Ga", 0.0, 0.5, 0.3729], ["Ga", 0.1667, 0.8333, 0.3729], ["Ga", 0.0, 0.0, 0.3729], ["Ga", 0.1667, 0.3333, 0.3729], ["Ga", 0.3333, 0.6667, 0.3729], ["Ga", 0.3333, 0.1667, 0.3729], ["Ga", 0.5, 0.5, 0.3729], ["Ga", 0.6667, 0.8333, 0.3729], ["Ga", 0.5, 0.0, 0.3729], ["Ga", 0.6667, 0.3333, 0.3729], ["Ga", 0.8333, 0.6667, 0.3729], ["Ga", 0.8333, 0.1667, 0.3729], ["N", 0.1667, 0.6667, 0.3594], ["N", 0.3333, 1.0, 0.3594], ["N", 0.1667, 0.1667, 0.3594], ["N", 0.3333, 0.5, 0.3594], ["N", 0.5, 0.8333, 0.3594], ["N", 0.5, 0.3333, 0.3594], ["N", 0.6667, 0.6667, 0.3594], ["N", 0.8333, 1.0, 0.3594], ["N", 0.6667, 0.1667, 0.3594], ["N", 0.8333, 0.5, 0.3594], ["N", 0.0, 0.8333, 0.3594], ["N", 1.0, 0.3333, 0.3594], ["H", 0.3333, 1.0, 0.3378], ["H", 0.1667, 0.1667, 0.3378], ["H", 0.3333, 0.5, 0.3378], ["H", 0.5, 0.8333, 0.3378], ["H", 0.6667, 0.6667, 0.3378], ["H", 0.6667, 0.1667, 0.3378], ["H", 0.8333, 0.5, 0.3378], ["H", 0.0, 0.8333, 0.3378], ["H", 1.0, 0.3333, 0.3378], ["Ga", 0.9939, 0.4917, 0.0011], ["Ga", 0.1563, 0.827, 0.9971], ["Ga", 0.9857, 0.9747, 0.0006], ["Ga", 0.1673, 0.3293, 0.0036], ["Ga", 0.334, 0.6587, 0.0024], ["Ga", 0.3306, 0.1597, 0.9988], ["Ga", 0.495, 0.49, 0.0008], ["Ga", 0.6599, 0.8275, 0.9978], ["Ga", 0.4836, 0.9858, 0.9951], ["Ga", 0.6594, 0.3282, 0.9977], ["Ga", 0.831, 0.6812, 0.0011], ["Ga", 0.831, 0.1549, 0.0014], ["N", 0.163, 0.6596, 0.0115], ["N", 0.3258, 0.9927, 0.0129], ["N", 0.1578, 0.1543, 0.0114], ["N", 0.3313, 0.4913, 0.016], ["N", 0.4981, 0.8314, 0.0135], ["N", 0.4959, 0.3242, 0.0139], ["N", 0.6559, 0.6608, 0.0134], ["N", 0.8257, 0.99, 0.0144], ["N", 0.6621, 0.1595, 0.0102], ["N", 0.8291, 0.5016, 0.0111], ["N", 0.002, 0.8245, 0.0174], ["N", 0.9955, 0.3264, 0.0144], ["Ga", 0.1662, 0.6674, 0.0539], ["Ga", 0.3324, 0.9986, 0.0536], ["Ga", 0.1659, 0.1636, 0.0541], ["Ga", 0.3341, 0.4997, 0.056], ["Ga", 0.5013, 0.8351, 0.0542], ["Ga", 0.4994, 0.3318, 0.0546], ["Ga", 0.665, 0.6668, 0.0546], ["Ga", 0.8319, 0.998, 0.055], ["Ga", 0.6645, 0.1648, 0.0531], ["Ga", 0.8321, 0.5007, 0.0538], ["Ga", 0.0013, 0.8325, 0.0564], ["Ga", 0.9992, 0.3325, 0.0555], ["N", 0.0, 0.5, 0.0683], ["N", 0.1667, 0.8333, 0.0683], ["N", 0.0, 0.0, 0.0683], ["N", 0.1667, 0.3333, 0.0683], ["N", 0.3333, 0.6667, 0.0683], ["N", 0.3333, 0.1667, 0.0683], ["N", 0.5, 0.5, 0.0683], ["N", 0.6667, 0.8333, 0.0683], ["N", 0.5, 0.0, 0.0683], ["N", 0.6667, 0.3333, 0.0683], ["N", 0.8333, 0.6667, 0.0683], ["N", 0.8333, 0.1667, 0.0683], ["Ga", 0.0, 0.5, 0.1096], ["Ga", 0.1667, 0.8333, 0.1096], ["Ga", 0.0, 0.0, 0.1096], ["Ga", 0.1667, 0.3333, 0.1096], ["Ga", 0.3333, 0.6667, 0.1096], ["Ga", 0.3333, 0.1667, 0.1096], ["Ga", 0.5, 0.5, 0.1096], ["Ga", 0.6667, 0.8333, 0.1096], ["Ga", 0.5, 0.0, 0.1096], ["Ga", 0.6667, 0.3333, 0.1096], ["Ga", 0.8333, 0.6667, 0.1096], ["Ga", 0.8333, 0.1667, 0.1096], ["N", 0.1667, 0.6667, 0.1231], ["N", 0.3333, 1.0, 0.1231], ["N", 0.1667, 0.1667, 0.1231], ["N", 0.3333, 0.5, 0.1231], ["N", 0.5, 0.8333, 0.1231], ["N", 0.5, 0.3333, 0.1231], ["N", 0.6667, 0.6667, 0.1231], ["N", 0.8333, 1.0, 0.1231], ["N", 0.6667, 0.1667, 0.1231], ["N", 0.8333, 0.5, 0.1231], ["N", 0.0, 0.8333, 0.1231], ["N", 1.0, 0.3333, 0.1231], ["Ga", 0.1667, 0.6667, 0.1644], ["Ga", 0.3333, 1.0, 0.1644], ["Ga", 0.1667, 0.1667, 0.1644], ["Ga", 0.3333, 0.5, 0.1644], ["Ga", 0.5, 0.8333, 0.1644], ["Ga", 0.5, 0.3333, 0.1644], ["Ga", 0.6667, 0.6667, 0.1644], ["Ga", 0.8333, 1.0, 0.1644], ["Ga", 0.6667, 0.1667, 0.1644], ["Ga", 0.8333, 0.5, 0.1644], ["Ga", 0.0, 0.8333, 0.1644], ["Ga", 1.0, 0.3333, 0.1644], ["N", 0.0, 0.5, 0.1779], ["N", 0.1667, 0.8333, 0.1779], ["N", 0.0, 0.0, 0.1779], ["N", 0.1667, 0.3333, 0.1779], ["N", 0.3333, 0.6667, 0.1779], ["N", 0.3333, 0.1667, 0.1779], ["N", 0.5, 0.5, 0.1779], ["N", 0.6667, 0.8333, 0.1779], ["N", 0.5, 0.0, 0.1779], ["N", 0.6667, 0.3333, 0.1779], ["N", 0.8333, 0.6667, 0.1779], ["N", 0.8333, 0.1667, 0.1779], ["Ga", 0.0, 0.5, 0.2192], ["Ga", 0.1667, 0.8333, 0.2192], ["Ga", 0.0, 0.0, 0.2192], ["Ga", 0.1667, 0.3333, 0.2192], ["Ga", 0.3333, 0.6667, 0.2192], ["Ga", 0.3333, 0.1667, 0.2192], ["Ga", 0.5, 0.5, 0.2192], ["Ga", 0.6667, 0.8333, 0.2192], ["Ga", 0.5, 0.0, 0.2192], ["Ga", 0.6667, 0.3333, 0.2192], ["Ga", 0.8333, 0.6667, 0.2192], ["Ga", 0.8333, 0.1667, 0.2192], ["N", 0.1667, 0.6667, 0.2327], ["N", 0.3333, 1.0, 0.2327], ["N", 0.1667, 0.1667, 0.2327], ["N", 0.3333, 0.5, 0.2327], ["N", 0.5, 0.8333, 0.2327], ["N", 0.5, 0.3333, 0.2327], ["N", 0.6667, 0.6667, 0.2327], ["N", 0.8333, 1.0, 0.2327], ["N", 0.6667, 0.1667, 0.2327], ["N", 0.8333, 0.5, 0.2327], ["N", 0.0, 0.8333, 0.2327], ["N", 1.0, 0.3333, 0.2327], ["H", 0.3333, 1.0, 0.2543], ["H", 0.1667, 0.1667, 0.2543], ["H", 0.3333, 0.5, 0.2543], ["H", 0.5, 0.8333, 0.2543], ["H", 0.6667, 0.6667, 0.2543], ["H", 0.6667, 0.1667, 0.2543], ["H", 0.8333, 0.5, 0.2543], ["H", 0.0, 0.8333, 0.2543], ["H", 1.0, 0.3333, 0.2543], ["Si", 0.117, 0.6054, 0.8048], ["Si", 0.2619, 0.6262, 0.6502], ["O", 0.1743, 0.3721, 0.9641], ["Al", 0.8204, 0.4307, 0.9428], ["Si", 0.6784, 0.4954, 0.6445], ["O", 0.3689, 0.6538, 0.9177], ["O", 0.36, 0.0627, 0.6734], ["O", 0.2574, 0.6563, 0.7857], ["O", 0.604, 0.0435, 0.671], ["Si", 0.0907, 0.3826, 0.8524], ["N", 0.4204, 0.9343, 0.9576], ["O", 0.3565, 0.693, 0.731], ["O", 0.1947, 0.5069, 0.8736], ["N", 0.8685, 0.8354, 0.9718], ["O", 0.0504, 0.053, 0.8825], ["Al", 0.4487, 0.2251, 0.7609], ["Si", 0.3116, 0.6564, 0.8862], ["O", 0.4374, 0.9603, 0.6271], ["Si", 0.2264, 0.8212, 0.8565], ["Si", 0.297, 0.5929, 0.7578], ["Si", 0.2963, 0.1649, 0.6631], ["O", 0.8782, 0.7008, 0.7149], ["O", 0.8004, 0.8503, 0.8622], ["O", 0.3072, 0.0825, 0.7738], ["O", 0.5358, 0.9886, 0.8997], ["O", 0.4747, 0.4595, 0.9628], ["O", 0.1574, 0.1221, 0.6807], ["N", 0.4577, 0.3355, 0.8365], ["O", 0.2252, 0.7405, 0.8854], ["Si", 0.7527, 0.2563, 0.7456], ["Al", 0.9893, 0.8102, 0.6441], ["O", 0.1192, 0.9542, 0.7242], ["O", 0.6035, 0.5528, 0.7248], ["Si", 0.8531, 0.6113, 0.7968], ["Si", 0.1802, 0.0246, 0.8838], ["O", 0.7612, 0.8687, 0.7978], ["N", 0.3196, 0.7788, 0.6701], ["Si", 0.371, 0.4367, 0.6509], ["Al", 0.6113, 0.1727, 0.9024], ["O", 0.7965, 0.2033, 0.816], ["Si", 0.9503, 0.7836, 0.9454], ["O", 0.3106, 0.5266, 0.667], ["O", 0.0488, 0.2432, 0.7878], ["O", 0.1124, 0.7052, 0.7215], ["Al", 0.4448, 0.3155, 0.9375], ["O", 0.9676, 0.9549, 0.6316], ["O", 0.2823, 0.1158, 0.6302], ["N", 0.7762, 0.8585, 0.7364], ["Si", 0.7383, 0.7178, 0.7147], ["N", 0.129, 0.4626, 0.7481], ["O", 0.8429, 0.42, 0.7299], ["Si", 0.8301, 0.8431, 0.7704], ["N", 0.1165, 0.8479, 0.9588], ["O", 0.5142, 0.3946, 0.7802], ["O", 0.188, 0.3151, 0.8453], ["O", 0.6416, 0.8637, 0.9566], ["Si", 0.2789, 0.2401, 0.8398], ["O", 0.1158, 0.5459, 0.6325], ["O", 0.0684, 0.8205, 0.6761], ["Al", 0.5113, 0.8808, 0.6487], ["O", 0.7293, 0.4613, 0.8095], ["O", 0.1597, 0.7173, 0.83], ["N", 0.0502, 0.4404, 0.8209], ["Al", 0.1726, 0.1309, 0.7181], ["Al", 0.7681, 0.3967, 0.6949], ["Al", 0.309, 0.7891, 0.711], ["O", 0.9049, 0.1438, 0.963], ["O", 0.4549, 0.7556, 0.8681], ["O", 0.9562, 0.4125, 0.961], ["Al", 0.2883, 0.9794, 0.9453], ["O", 0.8523, 0.34, 0.6742], ["Al", 0.5067, 0.374, 0.7041], ["N", 0.8114, 0.665, 0.6338], ["O", 0.3048, 0.1687, 0.8692], ["N", 0.0339, 0.1665, 0.7321], ["O", 0.7637, 0.6589, 0.7711], ["O", 0.996, 0.9167, 0.7743], ["O", 0.1364, 0.8957, 0.8621], ["O", 0.4107, 0.9606, 0.7196], ["Al", 0.0184, 0.5499, 0.7455], ["O", 0.3518, 0.3804, 0.9185], ["O", 0.8782, 0.6098, 0.9418], ["Si", 0.893, 0.2131, 0.9006], ["Al", 0.3517, 0.4969, 0.9433], ["Si", 0.0503, 0.2896, 0.7543], ["Al", 0.501, 0.2669, 0.8683], ["Al", 0.5033, 0.0836, 0.6955], ["O", 0.3902, 0.6995, 0.6267], ["N", 0.669, 0.8666, 0.6341], ["O", 0.3701, 0.2582, 0.729], ["O", 0.6117, 0.2309, 0.7591], ["O", 0.6656, 0.0097, 0.8518], ["N", 0.5402, 0.5342, 0.635], ["Si", 0.8891, 0.9338, 0.8892], ["Al", 0.1524, 0.0259, 0.7893], ["O", 0.6069, 0.6066, 0.8194], ["O", 0.8317, 0.0413, 0.9058], ["N", 0.406, 0.3349, 0.6716], ["N", 0.8918, 0.8541, 0.9193], ["O", 0.5924, 0.2662, 0.7035], ["Si", 0.7498, 0.1823, 0.849], ["Al", 0.8153, 0.9299, 0.9444], ["O", 0.249, 0.0065, 0.9112], ["O", 0.2592, 0.3489, 0.6267], ["O", 0.6671, 0.3611, 0.6297], ["O", 0.3906, 0.9377, 0.851], ["Al", 0.7603, 0.7725, 0.8283], ["Al", 0.5663, 0.5552, 0.7625], ["Si", 0.5751, 0.4494, 0.8139], ["O", 0.7864, 0.2625, 0.9169], ["O", 0.414, 0.5558, 0.7667], ["Al", 0.4592, 0.8017, 0.9454], ["O", 0.3503, 0.1589, 0.9594], ["O", 0.6963, 0.491, 0.6785], ["O", 0.7539, 0.1386, 0.7255], ["Al", 0.2862, 0.9121, 0.6503], ["O", 0.6584, 0.342, 0.9588], ["O", 0.8497, 0.1524, 0.6327], ["Al", 0.6698, 0.714, 0.6476], ["Si", 0.0461, 0.8051, 0.7102], ["Si", 0.5155, 0.9258, 0.8676], ["O", 0.382, 0.6443, 0.9662], ["Si", 0.0163, 0.3045, 0.9521], ["Al", 0.7875, 0.1691, 0.6677], ["O", 0.8845, 0.288, 0.7674], ["O", 0.1812, 0.1104, 0.8203], ["O", 0.5213, 0.2675, 0.9075], ["O", 0.8503, 0.0557, 0.6816], ["O", 0.0345, 0.3028, 0.9185], ["Al", 0.851, 0.0024, 0.6464], ["Si", 0.944, 0.2953, 0.801], ["N", 0.644, 0.2306, 0.8645], ["N", 0.9208, 0.2606, 0.8661], ["Al", 0.8496, 0.0446, 0.72], ["N", 0.9875, 0.5967, 0.7821], ["O", 0.8921, 0.729, 0.8201], ["O", 0.7, 0.7445, 0.6834], ["O", 0.1403, 0.8283, 0.6269]]}, "definitions": "The barrier for holes is the channel's valence edge less the insulator's, and that for electrons is the insulator's conduction edge less the channel's. By our own rule, the glass's valence edge passes over one filled level for every 20 anions, which in oxides usually puts it 0.2 to 0.7 eV under the highest, and with nitrogen can put it further. Its conduction edge passes over up to as many empty levels that are spread over fewer than ten atoms.", "run_times": ["r²SCAN and HSE06 on the channel's crystal (4 atoms): 11 s on 16 vCPUs (Intel Xeon).", "melt, quench and vibrations of the glass with PET-MAD, 6 runs (124 atoms): 2,225 to 3,241 s each on 4 vCPUs (AMD EPYC).", "r²SCAN relaxation of the glass in the DFT code, 6 runs (124 atoms): 115 to 308 s each on 16 vCPUs (AMD EPYC, Intel Xeon).", "levels of the glass in the DFT code, once with HSE06 and twice with dielectric-dependent PBE0, 6 runs (124 atoms): 202 to 381 s each on 16 vCPUs (AMD EPYC, Intel Xeon).", "melt and quench of the insulator on the channel with PET-MAD, 10 runs (306 atoms): 886 to 4,164 s each on 16 vCPUs (AMD EPYC, Intel Xeon).", "r²SCAN relaxation of the stack in the DFT code, 10 runs (396 atoms): 277 to 1,438 s each on 16 vCPUs (AMD EPYC, Intel Xeon)."]}